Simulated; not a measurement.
{"formula": "Rb3IO4", "space_group": "Imm2", "property": "effective masses", "method": {"name": "r²SCAN without spin–orbit coupling or phonons, as the bare bands' conductivity masses, averaged over each edge's carriers at 300 K", "program": "The DFT code and BoltzTraP2 26.3.1", "known_error": "We have no test on bands as narrow as its holes', whose masses depend strongly on the functional, and whose real carriers often hop as small polarons, while in our tests the electrons' masses of 12 semiconductors were 8% off HSE06's."}, "notes": ["A carrier's mass is the harmonic mean over directions.", "The distance to the next band is the least at one k-point, among the states within 0.1 eV of the edge.", "Coordinates of k are in the reciprocal axes of the conventional cell.", "The remaining notes are on the crystal's structure and ground state.", "The gap in r²SCAN is typically 20 to 30% too narrow, by our tests."], "values": {"electron_mass_mₑ": 1.3, "electron_masses_by_direction_mₑ": {"along c": 0.86, "along a": 0.9, "along b": 15}, "electron_density_of_states_mass_mₑ": 3.2, "effective_density_of_conduction_states_at_300_K_per_cm3": 1.4e+20, "conduction_bottom_at": "zone-boundary point k = (0.5, 0.5, 0)", "distance_to_the_next_conduction_band_eV": 1.57, "hole_mass_mₑ": 3.0, "hole_masses_by_direction_mₑ": {"along b": 1.1, "along a": 32, "along c": 32}, "hole_density_of_states_mass_mₑ": 9.3, "effective_density_of_valence_states_at_300_K_per_cm3": 7.1e+20, "valence_top_at": "zone-boundary point k = (0.5, 0.5, 0)", "distance_to_the_next_valence_band_eV": 0.5}, "structure": {"cell": {"a": 6.269, "b": 9.445, "c": 5.885}, "sites": [["Rb", "2a", 0, 0, 0], ["Rb", "4d", 0, 0.2451, 0.478], ["I", "2b", 0, 0.5, 0.9684], ["O", "4c", 0.268, 0, 0.659], ["O", "4d", 0, 0.2942, 0.9629]], "relaxed_in": "r²SCAN", "starting_structure": "a calculated one from the Alexandria database"}, "ground_state": {"method": "r²SCAN", "program": "dft", "energy_above_hull_meV_per_atom": 77, "magnetic_order": "none"}, "run_times": {"this_property": ["r²SCAN single point with band energies (8 atoms, 48 k-points, bands at 58 k-points): 18 s on 4 vCPUs (Intel Xeon).", "r²SCAN single point with band energies, 4 runs (8 atoms, 48 k-points): from 11 s (bands at 260 k-points) to 24 s (bands at 320 k-points) on 16 vCPUs, summing to 77 s.", "BoltzTraP2, band interpolation and Boltzmann transport (8 atoms, 2 bands, 560 irreducible k-points): 6 s on 4 vCPUs (Intel Xeon).", "Together these used 22 vCPU-minutes."]}}